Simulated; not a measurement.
{"property": "core-level binding energies and their shifts (XPS)", "surface": "bare monoclinic ZrO₂(-111)", "species": "AlCl3 (aluminium trichloride), after a reaction on the surface. It is split into AlCl2 (bonded to the surface's O and Zr) and Cl (bonded to the surface's Zr). Within the adsorbate 1 Al–Cl bond opened. Within the slab 1 Zr–O bond opened.", "structure_from": "r²SCAN+rVV10 in our DFT code relaxed it, after a search with a learned potential. That search was for the whole adsorbate and met this product on the way, so other products may lie lower, and the barrier to it wasn't calculated. In that functional it lies at -3.55 eV from the clean slab and the free adsorbate.", "series": ["Core levels of the products of the adsorption of the methylaluminium chlorides on bare monoclinic ZrO₂(-111), changing the number of Cl", "Core levels of the products of the adsorption of compounds of Al on bare monoclinic ZrO₂(-111), changing the ligands", "Core levels of the products of the adsorption of the compounds MCl3 on bare monoclinic ZrO₂(-111), changing the central atom M", "Core levels of the products of the adsorption of AlCl3 on bare oxides, changing the oxide", "Core levels of the products of the adsorption of AlCl3 on monoclinic ZrO₂(-111), changing how the surface is ended"], "slab": "The slab was cut from the bulk crystal, with 3 trilayers, of which the lowest is held. Its back is bare and relaxed. Here its cell has 72 O, 36 Zr, Al and 3 Cl in all, on 1.33 nm², which makes 0.75 of the added species per nm².", "definition": "A binding energy is the energy that takes one electron out of that atom's core shell, with the other electrons relaxed and the nuclei held, as in the main line of an X-ray photoelectron spectrum (XPS). It counts from the clean face's vacuum level, with the substrate's own lines held where they are on the clean face, as spectra are aligned in practice. A measured spectrum counts from the sample's Fermi level, and so lies several eV lower, so it's the distances between the lines here, the substrate's included, that compare with one. A shift is this line less the other, so that a positive one is a higher binding energy. Its initial-state part is the change in the depth of the shell's Kohn–Sham level without a hole, and its final-state part is the rest, which is negative where the hole is better screened. Satellites, multiplets and vibrations are left out.", "method": "Plane-wave PAW DFT in VASP 6.6.1, in r²SCAN, HSE06 and PBEsol, all on that one structure, with a cutoff of 450 eV, real-space projectors, Gaussian smearing of 0.05 eV, the Γ point, and the Coulomb kernel cut off across the vacuum. The PAW files are O, Zr_sv, Al_GW and Cl_GW. Each energy is the difference of two self-consistent total energies, with and without the hole (ΔSCF). The hole is spherical and has no spin, and the rest of the core is frozen. The runs have no spin. The electron leaves the slab. Our own classical correction turns the thin slab, with a hole in every cell, into a thick solid with one hole. It treats the hole as a charge in a layered dielectric (after Komsa and Pasquarello, Phys. Rev. Lett. 110, 095505, 2013), whose permittivity is the slab's own answer to a field in r²SCAN. With a hole the bands' fillings are held, with few or no empty bands, so VASP's warnings of too few bands and of their order are expected. The energy is minimised until a step gains under 3 meV, or for at most 16 steps (twice, if those still gain over 30), in PBEsol from the ground state's orbitals, and then in each other functional from the last one's. That aims at the state which grows out of the ground state, though where the hole pulls an empty level down, electrons can drift into it. Charges are Bader's, from critic2, and count the hole's own. They're only a rough guide to a shift, since a hole makes its atom's basin swell, and the border between two atoms of one element moves easily. So a species' gain of Bader electrons overstates what the hole draws from the slab, most of all where its atom is bonded to the surface. A bond here is a distance within about 0.4 Å of the sum of two covalent radii.", "scale": "The calculation gives only differences, so each functional is made to match one measured line of each element, which no shift depends on: Al 2p3/2 at 72.7 eV from the Fermi level in aluminium (as given by Preobrajenski et al., 2021), with HSE06 made to match r²SCAN on AlCl3 gas instead; Cl 2p3/2 at 207.39 eV in HCl gas (as given by Beach, 1985); Zr 3d5/2 at 178.8 eV from the Fermi level in zirconium (as given by the X-Ray Data Booklet), with HSE06 made to match r²SCAN on ZrCl4 gas instead; O 1s at 539.9 eV in H2O gas (as given by Ozaki et al., 2016). ", "known_errors": "Our lab check was on OH, water and small molecules on oxides, half of them on TiO₂. r²SCAN missed 14 measured shifts between two lines of one element in one sample by 0.30 eV on average, or 11% of their mean size (HSE06 by 0.31 eV and PBEsol by 0.29 eV), and by 1.1 at most, and had the right sign in 14 of the 14 of 0.2 eV or more. It missed 4 distances between lines of unlike elements by 0.34 eV on average, or 0.16% (HSE06 by 0.26 eV and PBEsol by 0.53 eV), and by 0.5 at most. That met our own marks. It had no case like this one, with such a species on this sort of substrate, so these values' errors may be larger. A transition metal's own line in a compound is less sure: r²SCAN missed 6 measured shifts of Ti, Cr, Fe and Co between gases by 0.45 eV on average, or 18% (HSE06 by 0.30 eV). The scale of Al and Zr is set in a metallic crystal, and carries over to other materials less well. On such scales r²SCAN's binding energies of gases were off from measurements by -0.1 to +0.1 eV for Sn, -1.2 to -0.3 eV for Ti, -1.1 to -0.3 eV for Cr, +0.3 to +0.4 eV for Fe and +0.2 to +0.9 eV for Co (at most 0.3%), and no other element was tested. A distance between such a line and another element's has that error too, and shifts between like compounds should be surer. On the molecules by which we chose the PAW files, r²SCAN's shifts differed on average from those of all-electron PySCF, whose whole core relaxes, by 0.15 eV for Al (6%; 6 molecules; 0.09 eV in the final-state part alone), 0.09 eV for Cl (3%; 7 molecules; 0.03 eV in the final-state part alone), 0.05 eV for Zr (2%; 4 molecules; 0.05 eV in the final-state part alone) and 0.03 eV for O (2%; 8 molecules; 0.05 eV in the final-state part alone). In tests on a few insulators and semiconductors, a line moved by 0.03 eV on average and 0.16 at most with the holes twice as far apart, at the same coverage (21 holes, in PBEsol); by 0.03 eV on average and 0.10 at most with a thicker slab (9 holes, in PBEsol); by 0.01 eV on average and 0.08 at most with a finer k-mesh (15 holes, in PBEsol); by 0.03 eV on average and 0.13 at most with a cutoff of 600 eV and exact projectors (9 holes, in r²SCAN). Between our thin slabs of one compound, the distance of the substrate's own lines from each other varies by up to about 0.4 eV (0.7 in SrTiO₃). No shift of a surface species from a free molecule was checked against measurements, and such a one also has the error of the face's vacuum level. The lines are for this coverage, and include the field of the species in the other cells. In three PBEsol tests outside metals, a quarter of the coverage moved a line by 0.14 to 0.37 eV, or 14 to 27% of the species' change to the vacuum level. A line also depends on its structure: bonds 0.02 Å shorter moved one molecule's Hf 4f by 0.22 eV.", "substrate": {"about": "Its own lines are of a hole on one atom near the clean slab's middle, which is only 4 Å under its outermost atoms, moved by their initial-state shifts to the mean of that element's atoms there.", "binding_energy_eV": {"Zr 3d5/2": {"r²SCAN": 186.73, "HSE06": 186.76, "PBEsol": 186.43}, "O 1s": {"r²SCAN": 535.15, "HSE06": 535.18, "PBEsol": 535.34}}, "standard_deviation_of_those_atoms'_levels_in_r²SCAN_eV": {"Zr": 0.09, "O": 0.29}, "electronic_permittivity_in_the_slab's_middle_in_r²SCAN": 4.9, "change_of_the_vacuum_level_from_the_clean_face's_in_r²SCAN_eV": 0.84}, "lines": [{"line": "Al 2p3/2", "atom": "Al1", "which_is": "Al in AlCl2, bonded to 2 Cl, and to 2 O of the surface", "atoms_like_it_with_itself": 1, "bond_lengths_ang": {"Cl": [2.09, 2.24], "surface O": [1.77, 1.79]}, "height_over_the_clean_face's_outermost_heavy_atom_ang": 1.1, "binding_energy_eV": {"r²SCAN": 79.43, "HSE06": 79.42, "PBEsol": 79.24}, "shifts": [{"from": "free AlCl3's Al bonded to 3 Cl", "eV": {"r²SCAN": -3.21, "HSE06": -3.22, "PBEsol": -3.17}, "initial-state_part_in_r²SCAN_eV": -1.86, "final-state_part_in_r²SCAN_eV": -1.35}], "in_r²SCAN": {"bader_charge_without_and_with_the_hole_e": [2.43, 2.73], "species'_gain_of_bader_electrons_with_the_hole": 0.34, "correction_for_the_hole's_images_already_included_eV": 2.52}}, {"line": "Cl 2p3/2", "atom": "Cl2", "which_is": "Cl, bonded to 2 Zr of the surface", "atoms_like_it_with_itself": 1, "bond_lengths_ang": {"surface Zr": [2.62, 2.89]}, "height_over_the_clean_face's_outermost_heavy_atom_ang": 0.9, "binding_energy_eV": {"r²SCAN": 203.26, "HSE06": 203.29, "PBEsol": 203.33}, "shifts": [{"from": "free AlCl3's Cl bonded to Al", "eV": {"r²SCAN": -3.17, "HSE06": -3.14, "PBEsol": -3.11}, "initial-state_part_in_r²SCAN_eV": -1.27, "final-state_part_in_r²SCAN_eV": -1.9}], "in_r²SCAN": {"bader_charge_without_and_with_the_hole_e": [-0.72, 0.01], "species'_gain_of_bader_electrons_with_the_hole": 0.24, "correction_for_the_hole's_images_already_included_eV": 2.39}}, {"line": "Cl 2p3/2", "atom": "Cl3", "which_is": "Cl in AlCl2, bonded to Al, and to Zr of the surface", "atoms_like_it_with_itself": 1, "bond_lengths_ang": {"Al": [2.24], "surface Zr": [2.72]}, "height_over_the_clean_face's_outermost_heavy_atom_ang": 1.3, "binding_energy_eV": {"r²SCAN": 204.3, "HSE06": 204.31, "PBEsol": 204.31}, "shifts": [{"from": "free AlCl3's Cl bonded to Al", "eV": {"r²SCAN": -2.13, "HSE06": -2.12, "PBEsol": -2.13}, "initial-state_part_in_r²SCAN_eV": -0.59, "final-state_part_in_r²SCAN_eV": -1.54}], "in_r²SCAN": {"bader_charge_without_and_with_the_hole_e": [-0.79, -0.01], "species'_gain_of_bader_electrons_with_the_hole": 0.18, "correction_for_the_hole's_images_already_included_eV": 2.51}}, {"line": "Cl 2p3/2", "atom": "Cl4", "which_is": "Cl in AlCl2, bonded to Al", "atoms_like_it_with_itself": 1, "bond_lengths_ang": {"Al": [2.09]}, "height_over_the_clean_face's_outermost_heavy_atom_ang": 3.1, "binding_energy_eV": {"r²SCAN": 203.79, "HSE06": 203.81, "PBEsol": 203.86}, "shifts": [{"from": "free AlCl3's Cl bonded to Al", "eV": {"r²SCAN": -2.64, "HSE06": -2.62, "PBEsol": -2.59}, "initial-state_part_in_r²SCAN_eV": -1.56, "final-state_part_in_r²SCAN_eV": -1.08}], "in_r²SCAN": {"bader_charge_without_and_with_the_hole_e": [-0.8, 0.04], "species'_gain_of_bader_electrons_with_the_hole": 0.17, "correction_for_the_hole's_images_already_included_eV": 2.79}}, {"line": "Zr 3d5/2", "atom": "Zr5", "which_is": "surface Zr bonded to 6 O, and to Cl of the species", "atoms_like_it_with_itself": 2, "bond_lengths_ang": {"O": [2.09, 2.1, 2.13, 2.14, 2.16, 2.2], "species Cl": [2.72]}, "height_over_the_clean_face's_outermost_heavy_atom_ang": -1.4, "binding_energy_eV": {"r²SCAN": 186.74, "HSE06": 186.78, "PBEsol": 186.42}, "shifts": [{"from": "the substrate's own line", "eV": {"r²SCAN": 0.01, "HSE06": 0.02, "PBEsol": -0.01}, "initial-state_part_in_r²SCAN_eV": -0.03, "final-state_part_in_r²SCAN_eV": 0.04}], "in_r²SCAN": {"bader_charge_without_and_with_the_hole_e": [2.62, 2.66], "range_of_the_like_atoms'_initial-state_shifts_from_this_one_eV": [0.0, 0.21], "correction_for_the_hole's_images_already_included_eV": 2.19}}, {"line": "O 1s", "atom": "O6", "which_is": "surface O bonded to 2 Zr, and to Al of the species", "atoms_like_it_with_itself": 2, "bond_lengths_ang": {"Zr": [2.12, 2.16], "species Al": [1.77]}, "height_over_the_clean_face's_outermost_heavy_atom_ang": 0.1, "binding_energy_eV": {"r²SCAN": 535.4, "HSE06": 535.42, "PBEsol": 535.54}, "shifts": [{"from": "the substrate's own line", "eV": {"r²SCAN": 0.26, "HSE06": 0.24, "PBEsol": 0.2}, "initial-state_part_in_r²SCAN_eV": -0.24, "final-state_part_in_r²SCAN_eV": 0.5}], "in_r²SCAN": {"bader_charge_without_and_with_the_hole_e": [-1.45, -0.86], "range_of_the_like_atoms'_initial-state_shifts_from_this_one_eV": [0.0, 0.08], "correction_for_the_hole's_images_already_included_eV": 2.32}}, {"line": "Zr 3d5/2", "atom": "Zr7", "which_is": "surface Zr bonded to 5 O, and to Cl of the species", "atoms_like_it_with_itself": 1, "bond_lengths_ang": {"O": [1.93, 2.02, 2.14, 2.16, 2.32], "species Cl": [2.89]}, "height_over_the_clean_face's_outermost_heavy_atom_ang": -0.8, "binding_energy_eV": {"r²SCAN": 186.71, "HSE06": 186.74, "PBEsol": 186.4}, "shifts": [{"from": "the substrate's own line", "eV": {"r²SCAN": -0.02, "HSE06": -0.02, "PBEsol": -0.03}, "initial-state_part_in_r²SCAN_eV": -0.17, "final-state_part_in_r²SCAN_eV": 0.15}], "in_r²SCAN": {"bader_charge_without_and_with_the_hole_e": [2.61, 2.66], "correction_for_the_hole's_images_already_included_eV": 2.21}}], "agreement_of_the_functionals": {"shifts_whose_sign_they_agree_on": 5, "shifts_whose_sign_they_disagree_on": 0, "other_shifts_within_0.1_eV_of_zero_in_one_or_more": 2, "their_mean_span": "0.04 eV, or 2% of the shifts' mean size"}, "clean_face's_top_atoms'_binding_energies_in_r²SCAN_eV": ["O bonded to 2 Zr, 0.0 Å deep: 534.21", "Zr bonded to 6 O, 1.4 Å deep: 186.75", "O bonded to 3 Zr, 0.4 Å deep: 534.88", "Zr bonded to 7 O, 1.4 Å deep: 186.50", "O bonded to 4 Zr, 2.1 Å deep: 535.05", "O bonded to 3 Zr, 0.9 Å deep: 534.73", "O bonded to 3 Zr, 2.5 Å deep: 534.99"], "structure": {"about": "In Å, with z along the outward normal. The atoms with lines are numbered, and the rest of the species and the slab's nearest atoms follow.", "cell_ang": [[11.97, 0.0, 0.0], [-4.981, 11.115, 0.0], [0.0, 0.0, 22.0]], "atoms": ["Al1 0.00 0.00 0.00", "Cl2 0.37 -3.33 -0.24", "Cl3 0.07 2.23 0.15", "Cl4 0.04 -0.63 1.99", "Zr5 0.26 2.80 -2.51", "O6 -1.41 -0.28 -1.04", "Zr7 2.74 -3.30 -1.89", "O 1.23 -0.58 -1.16", "O 4.32 -4.07 -1.09", "O 3.64 -3.94 -3.58", "O -0.86 4.55 -2.23", "O -1.73 2.17 -2.33", "Zr -3.05 0.59 -2.06", "O 0.65 0.82 -3.15", "O 1.47 4.39 -3.28", "O 1.66 -5.15 -1.92", "Zr -0.34 -1.15 -2.70", "O 3.80 -1.43 -2.02", "O 2.28 2.42 -1.84", "O -0.13 2.77 -4.67", "O 0.89 -2.86 -3.21", "Zr -0.36 -4.54 -2.44", "O -2.07 -0.25 -3.59", "O -1.61 -2.72 -2.52", "O -4.24 -1.29 -1.65", "Zr 5.36 -4.89 -2.60", "Zr 1.02 0.93 -5.21", "Zr -2.90 3.98 -2.34", "Zr 2.72 0.42 -2.30", "Zr 1.19 4.37 -5.43", "O 2.32 2.49 -5.35"]}, "run_times": ["the ground state of a slab in VASP, in PBEsol and then r²SCAN and then HSE06, with its answer to a field (112 atoms): 4,001 s on 16 vCPUs (AMD EPYC).", "a core hole of a slab in VASP, in PBEsol and then r²SCAN and then HSE06, 7 runs (112 atoms): 1,364 to 2,435 s each on 16 vCPUs (AMD EPYC, Intel Xeon)."]}